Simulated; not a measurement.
{"formula": "Rb2Sr2IrO6", "space_group": "C2/m", "property": "magnetic ground state among collinear orders", "method": {"name": "r²SCAN", "program": "dft", "known_error": "On insulators without a U in our tests, it told rightly whether a magnet has a net moment or is an antiferromagnet in 124 of 135, missed measured ordered moments by 0.4 μB on average, and gave an order to 9 of 22 that really have none. Its competing phases and elements may have used any of our builds. Put on one zero, their energies agreed within 0.13 meV per atom in nine of ten, but about one magnetic run in fifty ended in another state."}, "notes": ["The moments are spins alone, and a site's is that within a sphere whose radius is about 0.4 of its atom's shortest bond. That holds only a third to three quarters of a 4d or 5d ion's spin.", "A label such as O1 counts that element's sites, in the structure's order.", "The values with spin–orbit coupling rest on a further run, with no atom moved and the spins started along c. All the others leave it out.", "With spin–orbit coupling a gap in r²SCAN is usually too narrow, so it needn't be nearer the real one than the gap without.", "The magnetic orders were compared without spin–orbit coupling, which is strong on Ir, and can change which is lowest."], "caution": "Some of these results are doubtful; see the notes after them.", "structure": {"cell": {"a": 6.131, "b": 10.26, "c": 6.765, "beta": 106.01}, "sites": [["Rb", "4g", 0, 0.1668, 0], ["Sr", "4h", 0, 0.3374, 0.5], ["Ir", "2c", 0, 0, 0.5], ["O", "4i", 0.2079, 0, 0.3254], ["O", "8j", 0.1861, 0.137, 0.6675]], "relaxed_in": "r²SCAN", "starting_structure": "a calculated one from the Alexandria database"}, "values": {"magnetic_order": "antiferromagnetic", "kind_of_order_is_decided_in_this_method": true, "net_moment_μB_per_formula_unit": 0.0, "site_moments_μB": {"Ir": [1.21, -1.21], "O1": [0.17, -0.17], "O2": [0.18, -0.18]}, "with_spin_orbit": {"sizes_of_spin_moments_μB": {"Ir": 1.14, "O": 0.17}}, "without_it_on_the_same_k_points": {"sizes_of_spin_moments_μB": {"Ir": 1.21, "O": 0.18}}, "list_of_orders": [{"order": "the ground state's order (spins opposed in all of the Ir–Ir pairs at 5.98 Å and all at 6.77 Å)", "energy_meV_per_magnetic_atom": -13.5}, {"order": "spins opposed in half of the Ir–Ir pairs at 5.98 Å and all at 6.77 Å", "energy_meV_per_magnetic_atom": -11.8}, {"order": "spins opposed in all of the Ir–Ir pairs at 5.98 Å and none at 6.77 Å", "energy_meV_per_magnetic_atom": -10.5}, {"order": "spins opposed in half of the Ir–Ir pairs at 5.98 Å and none at 6.77 Å", "energy_meV_per_magnetic_atom": -9.7}, {"order": "parallel spins", "energy_meV_per_magnetic_atom": 0}]}, "ground_state": {"method": "r²SCAN", "program": "dft", "energy_above_hull_meV_per_atom": 43}, "notes_on_the_results": {"notes": ["By their coarse meshes of k-points, the list's energies can be several meV off.", "Spins are opposed in all of the Ir–Ir pairs at 5.98 Å and in none at 6.13 Å.", "This is the lowest state found from seven collinear starts. The list's distances and energies, per Ir, are from rougher runs with fewer k-points, on the structure relaxed from parallel spins. With the full k-points, and relaxed only where that promised a gain, this state lies 13.5 meV per Ir below parallel spins. Relaxing this order promised next to no gain, so its structure is the one to which the parallel start relaxed. The list leaves out further states, from −2.8 up.", "Without a U, the gap in r²SCAN of a compound with moments on an open d shell can be several times too narrow."]}}